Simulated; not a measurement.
{"formula": "SrBiGaO5", "space_group": "C2/c", "property": "spin–orbit splittings at the band edges", "method": {"name": "r²SCAN with spin–orbit coupling", "program": "dft", "known_error": "In our tests on 11 semiconductors with no atom heavier than tellurium, r²SCAN's split-off energies were typically 5% under the measured ones (in Carrier and Wei, arXiv:cond-mat/0403409), while its gaps are usually too narrow, and its spin splittings have had only one test against measurement (Sakano et al., arXiv:1205.3005)."}, "notes": ["The bands, and so the gap, were made self-consistent with spin–orbit coupling, with no atom moved.", "The crystal has an inversion, which with time reversal keeps every level twofold, so no band's spins are split.", "The remaining notes are on the crystal's structure and ground state.", "The gap in r²SCAN is typically 20 to 30% too narrow, by our tests."], "structure": {"cell": {"a": 7.015, "b": 9.51, "c": 7.6, "beta": 114.2}, "sites": [["Sr", "4e", 0, 0.3388, 0.25], ["Bi", "4a", 0, 0, 0], ["Ga", "4e", 0, 0.6887, 0.25], ["O", "4e", 0, 0.083, 0.25], ["O", "8f", 0.1067, 0.2041, 0.6089], ["O", "8f", 0.1869, 0.4383, 0.9207]], "relaxed_in": "r²SCAN", "starting_structure": "a calculated one from the Alexandria database"}, "values": {"r²SCAN_gap_without_the_coupling_eV": 1.62, "r²SCAN_gap_with_the_coupling_eV": 1.65, "valence_top_at": "Γ", "conduction_bottom_at": "Γ", "valence_spin_splitting_meV": 0, "valence_spin_splitting_coefficient_α_eV_Å": 0, "conduction_spin_splitting_meV": 0, "conduction_spin_splitting_coefficient_α_eV_Å": 0}, "ground_state": {"method": "r²SCAN", "program": "dft", "energy_above_hull_meV_per_atom": 10, "magnetic_order": "none"}, "notes_on_the_results": {"notes": ["Without the coupling, neither edge is a threefold level that lies clear of the other bands, so no split-off energy is given."]}, "run_times": {"this_property": ["r²SCAN+SOC single point with band energies (16 atoms, 45 k-points, with a search for the band edges over many further k-points): 19 s on 16 vCPUs (AMD EPYC)."]}}